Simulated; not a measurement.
{"formula": "Ca2Mg2GeSi", "space_group": "P4mm", "property": "point defect", "of": {"defect": "N on Ge's site"}, "method": {"name": "HSE06 supercell at one k-point, with the atoms held where r²SCAN left them after a search in PBEsol, and corrected for its size", "program": "VASP 6.6.1, with our DFT code for the band gap and the permittivities, and pydefect 0.10.1 for the correction"}, "notes": ["Only the nearest neighbours are listed, so longer bonds may be left out."], "caution": "Some of these results are doubtful; see the notes after them.", "values": {"host_band_gap_eV": 0.5, "stable_charges": [1, 0], "transition_levels": [{"charges": "+1/0", "above_valence_band_eV": null, "below_conduction_band_eV": null}]}, "structure": {"cell": {"a": 4.391, "c": 7.295}, "sites": [["Ca", "1a", 0, 0, 0], ["Ca", "1b", 0.5, 0.5, 0.3086], ["Mg", "2c", 0.5, 0, 0.6554], ["Ge", "1a", 0, 0, 0.4214], ["Si", "1b", 0.5, 0.5, 0.8853]], "relaxed_in": "r²SCAN", "starting_structure": "a calculated one from the Open Quantum Materials Database"}, "ground_state": {"method": "r²SCAN", "program": "our DFT code", "energy_above_hull_meV_per_atom": 24, "magnetic_order": "none"}, "notes_on_the_results": {"notes": ["Charges from +1 to −1 were calculated, in a supercell of 48 atoms whose images lie 11.4 Å apart. There, at one mean-value k-point, away from Γ, VASP relaxed ten defect structures with PBEsol, and then, with r²SCAN, the best at each charge that the defect held. A relaxation stops, often at its first step in the second functional, once it is predicted to gain under 4 meV more in the first or 8 meV in the second, and that gain is counted. One that runs out of steps may have up to 50 meV left. The size correction (after Kumagai and Oba) uses a static permittivity of 23 to 27 by axis, from our DFT code's perturbation theory with r²SCAN. That functional gives this crystal a direct gap of only 0.32 eV, so the permittivity is a rough one, from a coarse k-mesh that avoids the points of high symmetry.", "VASP then ran HSE06 on two of the defect's structures and on the perfect cell, with the atoms held. Those are the states that were stable in r²SCAN or might become so, and the hybrid hasn't tested any other charge. The valence-band top is the perfect cell's highest level, moved by r²SCAN's step from its k-point to the true top, and the gap of 0.5 eV is HSE06's by our DFT code.", "A carrier is widely spread in the hybrid. In so small a cell its exchange with itself and the size correction then make its level too deep, so that isn't settled.", "As the Fermi level rises through the gap, the defect's charge goes from +1 to 0. (+1/0) isn't settled, and came out 0.32 eV above the valence-band top and 0.18 eV below the conduction-band bottom. No negative state was found to be stable in the gap.", "Counting from the valence-band top, the study from r²SCAN's energies, in the same gap, has (+1/0) at 0.36 eV.", "At a charge of +1, it has 4 Mg at 2.08 Å and 1 Ca at 2.60 Å, where Ge had 4 Mg at 2.78 Å and 5 Ca at 3.07 to 3.21 Å (of which 5 Ca are now 4.06 to 4.73 Å away), and lies 1.5 Å off the site. At a charge of 0, with one unpaired electron and 64% of the atoms' spin on five Ca and one N, it has 4 Mg at 2.07 Å and 1 Ca at 2.54 Å, where Ge had 4 Mg at 2.78 Å and 5 Ca at 3.07 to 3.21 Å (of which 5 Ca are now 4.04 to 4.76 Å away), and lies 1.6 Å off the site.", "At a charge of 0 a carrier has a wide orbital, which in so small a cell gains up to 0.12 eV too much by exchange with itself, so it may be bound that much less.", "At a charge of −1 the extra electrons spread widely from each of the search's usual starting structures that settled in PBEsol, whose conduction band lies too low. So four distorted starting structures were relaxed again at a k-point where that band lies 0.40 eV higher. None gave a settled structure with those electrons localised in the gap. A DX centre isn't ruled out.", "The remaining notes are on the crystal's structure and ground state.", "In r²SCAN, a gap as narrow as this crystal's is often half the real one, or less."], "on_the_method": {"known_error": "Twenty donors' levels were 0.13 eV from measured ones on average, but the eight deeper than 0.1 eV were 0.3 off and the worst 1.2."}}, "run_times": {"this_property": ["Our DFT code, r²SCAN single point (6 atoms, 64 k-points): 7 s on 4 vCPUs (Intel Xeon).", "Our DFT code, HSE06 single point with band energies, 6 runs (6 atoms, 108 k-points): from 31 s (bands at 4 k-points) to 97 s (bands at 6 k-points) on 16 vCPUs, summing to 6.1 min.", "Our DFT code, r²SCAN single point with band energies (6 atoms, 128 k-points, bands at 4 k-points): 9 s on 4 vCPUs (Intel Xeon).", "Our DFT code, r²SCAN DFPT permittivity and Born charges with their ground state (6 atoms, 75 k-points): 3.2 min on 4 vCPUs (Intel Xeon).", "Our DFT code, r²SCAN DFPT Γ-point phonons with their ground state (6 atoms, 75 k-points): 10 min on 4 vCPUs (Intel Xeon).", "pydefect, finite-size charge corrections, 10 runs: 2 to 3 s each on 4 vCPUs (AMD EPYC), summing to 22 s.", "Its runs, timed or not, include those on the perfect crystal, and the semilocal search for the defect's structures."]}}